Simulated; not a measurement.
{"formula": "ZnTa2O6", "space_group": "Imm2", "property": "band gap under pressure", "method": {"name": "r²SCAN, from cells of slightly less and more volume with the shape and atoms relaxed, at 0 K", "program": "dft", "known_error": "In our tests of r²SCAN on nine mostly stiff crystals without moments, the gap's dE/d ln V was on average 1.0 eV from the measured one and its dE/dP 7 meV per GPa, though a soft crystal's error per GPa can be many times that."}, "notes": ["The slopes leave out spin–orbit coupling, which can change them.", "The remaining notes are on the crystal's structure and ground state.", "In a wide-gap oxide of Ti, V, Nb, Ta, Mo or W, the gap in r²SCAN is typically 0 to 15% below the measured edge of absorption, by our tests."], "structure": {"cell": {"a": 5.625, "b": 7.483, "c": 5.152}, "sites": [["Zn", "2a", 0, 0, 0], ["Ta", "4d", 0, 0.2562, 0.4681], ["O", "2a", 0, 0, 0.6196], ["O", "2b", 0, 0.5, 0.352], ["O", "8e", 0.2277, 0.1842, 0.1815]], "relaxed_in": "r²SCAN", "starting_structure": "a calculated one from the Materials Project"}, "values": {"gap_slope_with_pressure_meV_per_GPa": 16.2, "gap_slope_with_log_volume_eV": -3.11, "least_direct_gap_slope_with_log_volume_eV": -3.55, "hydrostatic_bulk_modulus_GPa": 192}, "ground_state": {"method": "r²SCAN", "program": "dft", "energy_above_hull_meV_per_atom": 47, "band_gap_eV": 3.4, "band_gap_with_spin_orbit_eV": 3.34, "magnetic_order": "none"}, "notes_on_the_results": {"notes": ["With 2% less and more volume (steps of 0.02 in ln V), and the shape and atoms relaxed, the pressure changes by +3.95 and −3.72 GPa, which is a bulk modulus of 192 GPa. Each 1% of volume changes a by 0.26%, b by 0.35% and c by 0.39%.", "The r²SCAN gap changes by +66 meV when squeezed and by −59 meV when stretched, so dE/d ln V is −3.11 eV and dE/dP is 16.2 meV per GPa.", "The least direct gap changes by +75 meV when squeezed and by −67 meV when stretched, so its dE/d ln V is −3.55 eV and its dE/dP is 18.5 meV per GPa.", "The remaining notes are on the crystal's structure and ground state.", "The crystal's relaxation began in space group Pmn2_1 with 18 atoms in the primitive cell, and ended within 0.03 Å of the higher symmetry of space group Imm2.", "The crystal lies 47 meV per atom above another structure of this formula, a measured one (COD 2002311) in space group Pbcn."]}, "run_times": {"this_property": ["r²SCAN relaxation in a fixed cell, 6 runs (9 atoms, 7×7×7 k-mesh): from 5 s (2 steps) to 12 s (5 steps) on 16 vCPUs (AMD EPYC), summing to 54 s.", "r²SCAN single point with band energies, 3 runs (9 atoms, bands at 55 k-points): from 9 s (96 k-points) to 10 s (75 k-points) on 4 vCPUs (AMD EPYC), summing to 28 s.", "Together these used 16 vCPU-minutes."]}}